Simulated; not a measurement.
{"material": "GaN with Sc on 33.3% of the cation sites, with the dopants filling whole columns along c, stress-free", "series": ["GaN with 16 Sc on cation sites, in a cell of 48 formula units, stress-free: the dopants' arrangement changes", "GaN with n Sc on cation sites, in a cell of 48 formula units, with the dopants filling whole columns along c, stress-free: the number n changes"], "method": "Plane-wave PAW DFT in our DFT code, with static nuclei, in a neutral periodic cell of 48 formula units, Ga32Sc16N48. Structures were searched with the learned potential PET-MAD, which also proposed the steps, and relaxed on r²SCAN+rVV10's forces at the k-point (¼, ¼, ¼). Values in r²SCAN, PBEsol and LDA are each relaxed again in that functional, on its own lattice, and HSE06's are single points on the r²SCAN+rVV10 structures. Energies, gaps and charges are taken on four k-points that include Γ, after a search for lower electronic states, which also tries spin in the main method, and in the others if the gap is narrow. A gap is between the last filled and the first empty level there, a defect's included. The smooth cutoff is centred at 570 eV, or 510 eV in HSE06. The cell's size and c/a are free, and it keeps its hexagonal or cubic shape. Coordinations are Hoppe's effective ones, with their weighted bond lengths. The layered structure is the wurtzite's own cell, relaxed with each column's mean buckling held at zero, so it needn't be a minimum. Rock salt and zinc blende have a quasi-random arrangement of their own. Two cells' levels are lined up by the mean electrostatic potential at their N atoms. There is no vibrational, surface or interface energy.", "known_errors": ["The checks against measurements give mean differences, for r²SCAN+rVV10 unless another method is named. Our marks were set beforehand. A value's is in brackets, and changes between compositions or stresses have to be within 50% of their size, with 80% going the right way.", "The lattice constant a, against AlScN and GaScN films: 0.8% off on 13 values (mark 1%); the changes are 31% off; 9 of 9 go the right way. This met our marks.", "The ratio c/a, against AlScN, AlBN, GaScN and ZnMgO films: 0.9% off on 20 values (mark 1.5%); the changes are 33% off; 12 of 12 go the right way. This met our marks.", "The HSE06 gap, against AlScN, AlBN, AlYN and ZnMgO films: 12% off on 13 values (mark 10%); the changes are 39% off; 7 of 8 go the right way. This missed our marks.", "The dopant's share past which rock salt is lower than wurtzite, against where it first appears in films: 33% off on 4 values (mark 25%). This missed our marks. It's 49% against 35 to 40% in AlScN, 37% against 58% in ZnMgO, and 19% against 30% in AlCrN.", "Other dopants weren't checked, nor the effects of vacancies or strain.", "VASP's r²SCAN+rVV10 differs by 1% on 7 energies (of 339 meV per formula unit on average).", "In undoped crystals, on 33 energies (of 350 meV per formula unit on average), the differences from the RPA are 3% for r²SCAN+rVV10, 5% for r²SCAN, 9% for PBEsol, 6% for LDA and 4% for HSE06.", "A doped cell's stress-free phases are searched twice, the second time harder. So a lower form may remain.", "Another quasi-random arrangement of the dopants changed 36 energies between phases by 5% on average, and 27 meV per formula unit at most."], "energy_over_the_wurtzite_phase_meV_per_formula_unit": {"layered hexagonal (held flat)": {"r²SCAN+rVV10": 211.7, "r²SCAN": 223.7, "PBEsol": 192.1, "LDA": 192.3, "HSE06": 220.5, "methods_agree_on_the_sign": "yes"}, "rock salt": {"r²SCAN+rVV10": 364.4, "r²SCAN": 420.9, "PBEsol": 340.8, "LDA": 331.6, "HSE06": 427.0, "methods_agree_on_the_sign": "yes"}, "zinc blende": {"r²SCAN+rVV10": 69.5, "r²SCAN": 69.0, "PBEsol": 63.0, "LDA": 63.9, "HSE06": 74.1, "methods_agree_on_the_sign": "yes"}}, "lowest_of_these": {"r²SCAN+rVV10": "wurtzite", "r²SCAN": "wurtzite", "PBEsol": "wurtzite", "LDA": "wurtzite", "HSE06": "wurtzite"}, "changes": {"from": "GaN with Sc on 33.3% of the cation sites, stress-free", "the wurtzite phase's own energy, in meV per formula unit": {"r²SCAN+rVV10": -11.7, "r²SCAN": -11.7, "PBEsol": -10.3, "LDA": -10.5, "HSE06": -11.6, "methods_agree_on_the_sign": "yes"}, "the layered hexagonal (held flat) phase's energy over the wurtzite phase's, in meV per formula unit": {"r²SCAN+rVV10": 12.0, "r²SCAN": 12.3, "PBEsol": 10.6, "LDA": 11.5, "HSE06": 11.5, "methods_agree_on_the_sign": "yes"}, "the rock salt phase's energy over the wurtzite phase's, in meV per formula unit": {"r²SCAN+rVV10": 11.6, "r²SCAN": 11.7, "PBEsol": 10.3, "LDA": 10.6, "HSE06": 11.6, "methods_agree_on_the_sign": "yes"}, "the zinc blende phase's energy over the wurtzite phase's, in meV per formula unit": {"r²SCAN+rVV10": 11.6, "r²SCAN": 11.7, "PBEsol": 10.2, "LDA": 10.5, "HSE06": 11.7, "methods_agree_on_the_sign": "yes"}, "the wurtzite phase's gap, in eV": {"r²SCAN+rVV10": 0.04, "r²SCAN": 0.04, "PBEsol": 0.05, "LDA": 0.05, "HSE06": 0.06, "methods_agree_on_the_sign": "yes"}, "the wurtzite phase's last filled and first empty levels, in eV": {"HSE06": [-0.05, 0.0]}}, "phases": {"wurtzite": {"search": "PET-MAD relaxed 51 starts, of which 51 kept this phase, and r²SCAN+rVV10 refined 2.", "r²SCAN+rVV10": {"a_A": 3.299, "c_A": 5.192, "c_over_a": 1.574, "mean_u": 0.3862, "least_and_most_buckling_of_a_column_A": [0.47, 0.66], "volume_per_cation_site_A3": 24.47, "by_element": {"Ga": {"coordination": 4.0, "bond_A": 1.957, "bader_charge_e": 1.64}, "Sc": {"coordination": 4.0, "bond_A": 2.08, "bader_charge_e": 1.9}, "N": {"coordination": 3.9, "bond_A": 1.99, "bader_charge_e": -1.73}}}, "r²SCAN": {"a_A": 3.304, "c_A": 5.208}, "PBEsol": {"a_A": 3.299, "c_A": 5.194}, "LDA": {"a_A": 3.269, "c_A": 5.145}, "gap_eV": {"r²SCAN+rVV10": 2.97, "r²SCAN": 2.98, "PBEsol": 2.54, "LDA": 2.73, "HSE06": 3.8}}, "layered hexagonal (held flat)": {"r²SCAN+rVV10": {"a_A": 3.452, "c_A": 4.536, "c_over_a": 1.314, "mean_u": 0.5, "least_and_most_buckling_of_a_column_A": [0.0, 0.0], "volume_per_cation_site_A3": 23.41, "by_element": {"Ga": {"coordination": 4.1, "bond_A": 2.004, "bader_charge_e": 1.67}, "Sc": {"coordination": 4.7, "bond_A": 2.122, "bader_charge_e": 1.9}, "N": {"coordination": 4.2, "bond_A": 2.041, "bader_charge_e": -1.75}}}, "r²SCAN": {"a_A": 3.457, "c_A": 4.554}, "PBEsol": {"a_A": 3.454, "c_A": 4.532}, "LDA": {"a_A": 3.424, "c_A": 4.488}, "gap_eV": {"r²SCAN+rVV10": 1.9, "r²SCAN": 1.89, "PBEsol": 1.47, "LDA": 1.67, "HSE06": 2.66}, "last_filled_and_first_empty_levels'_shifts_from_the_wurtzite_phase_eV": {"HSE06": [0.91, -0.22]}}, "rock salt": {"search": "PET-MAD relaxed 51 starts, of which 51 kept this phase, and r²SCAN+rVV10 refined 2.", "r²SCAN+rVV10": {"a_A": 4.315, "volume_per_cation_site_A3": 20.09, "by_element": {"Ga": {"coordination": 5.9, "bond_A": 2.133, "bader_charge_e": 1.7}, "Sc": {"coordination": 5.9, "bond_A": 2.194, "bader_charge_e": 1.92}, "N": {"coordination": 5.9, "bond_A": 2.152, "bader_charge_e": -1.78}}}, "r²SCAN": {"a_A": 4.324}, "PBEsol": {"a_A": 4.315}, "LDA": {"a_A": 4.277}, "gap_eV": {"r²SCAN+rVV10": 2.26, "r²SCAN": 2.27, "PBEsol": 1.82, "LDA": 1.78, "HSE06": 3.05}, "last_filled_and_first_empty_levels'_shifts_from_the_wurtzite_phase_eV": {"HSE06": [0.66, -0.08]}}, "zinc blende": {"search": "PET-MAD relaxed 51 starts, of which 51 kept this phase, and r²SCAN+rVV10 refined 2.", "r²SCAN+rVV10": {"a_A": 4.614, "volume_per_cation_site_A3": 24.56, "by_element": {"Ga": {"coordination": 4.0, "bond_A": 1.962, "bader_charge_e": 1.62}, "Sc": {"coordination": 4.0, "bond_A": 2.074, "bader_charge_e": 1.88}, "N": {"coordination": 3.9, "bond_A": 1.992, "bader_charge_e": -1.71}}}, "r²SCAN": {"a_A": 4.624}, "PBEsol": {"a_A": 4.614}, "LDA": {"a_A": 4.572}, "gap_eV": {"r²SCAN+rVV10": 2.97, "r²SCAN": 2.97, "PBEsol": 2.52, "LDA": 2.71, "HSE06": 3.79}, "last_filled_and_first_empty_levels'_shifts_from_the_wurtzite_phase_eV": {"HSE06": [-0.12, -0.13]}}}, "r²SCAN+rVV10_structure_of_the_wurtzite_phase": {"cell_A": [[9.896, 0.0, 0.0], [0.0, 11.427, 0.0], [0.0, 0.0, 10.384]], "fractional_positions": {"Ga": "0.9990 0.9993 0.0005; 0.1575 0.2485 0.0003; 0.0000 0.1636 0.2509; 0.1612 0.4131 0.2513; 0.9990 0.9993 0.5005; 0.1575 0.2485 0.5003; 0.0000 0.1636 0.7509; 0.1612 0.4131 0.7513; 0.9994 0.5006 0.0015; 0.1582 0.7532 0.0013; 0.0033 0.6696 0.2502; 0.1597 0.9191 0.2512; 0.9994 0.5006 0.5015; 0.1582 0.7532 0.5013; 0.0033 0.6696 0.7502; 0.1597 0.9191 0.7512; 0.3265 0.1662 0.2516; 0.3265 0.1662 0.7516; 0.5005 0.7524 0.0018; 0.4993 0.9211 0.2517; 0.5005 0.7524 0.5018; 0.4993 0.9211 0.7517; 0.8378 0.2478 0.0015; 0.6723 0.1605 0.2516; 0.8378 0.2478 0.5015; 0.6723 0.1605 0.7516; 0.6719 0.5031 0.0032; 0.8422 0.7488 0.0012; 0.8422 0.9163 0.2511; 0.6719 0.5031 0.5032; 0.8422 0.7488 0.5012; 0.8422 0.9163 0.7511", "Sc": "0.3265 0.9979 0.9965; 0.5022 0.2468 0.9969; 0.5017 0.4140 0.2485; 0.3265 0.9979 0.4965; 0.5022 0.2468 0.4969; 0.5017 0.4140 0.7485; 0.3245 0.5001 0.9979; 0.3281 0.6746 0.2470; 0.3245 0.5001 0.4979; 0.3281 0.6746 0.7470; 0.6748 0.9948 0.9973; 0.8399 0.4141 0.2479; 0.6748 0.9948 0.4973; 0.8399 0.4141 0.7479; 0.6713 0.6746 0.2473; 0.6713 0.6746 0.7473", "N": "0.0006 0.0029 0.1891; 0.1620 0.2489 0.1897; 0.9981 0.1631 0.4398; 0.1512 0.4092 0.4384; 0.0006 0.0029 0.6891; 0.1620 0.2489 0.6897; 0.9981 0.1631 0.9398; 0.1512 0.4092 0.9384; 0.0099 0.5075 0.1887; 0.1556 0.7600 0.1883; 0.0014 0.6628 0.4391; 0.1536 0.9126 0.4382; 0.0099 0.5075 0.6887; 0.1556 0.7600 0.6883; 0.0014 0.6628 0.9391; 0.1536 0.9126 0.9382; 0.3288 0.0005 0.2012; 0.5009 0.2363 0.2000; 0.3201 0.1722 0.4392; 0.5071 0.4226 0.4516; 0.3288 0.0005 0.7012; 0.5009 0.2363 0.7000; 0.3201 0.1722 0.9392; 0.5071 0.4226 0.9516; 0.3239 0.4969 0.2010; 0.4995 0.7624 0.1885; 0.3292 0.6766 0.4512; 0.5004 0.9118 0.4387; 0.3239 0.4969 0.7010; 0.4995 0.7624 0.6885; 0.3292 0.6766 0.9513; 0.5004 0.9118 0.9387; 0.6713 0.9958 0.2014; 0.8353 0.2388 0.1890; 0.6794 0.1677 0.4387; 0.8350 0.4162 0.4523; 0.6713 0.9958 0.7014; 0.8353 0.2388 0.6890; 0.6794 0.1677 0.9387; 0.8350 0.4162 0.9523; 0.6710 0.5026 0.1913; 0.8474 0.7561 0.1883; 0.6704 0.6694 0.4522; 0.8468 0.9085 0.4380; 0.6710 0.5026 0.6913; 0.8474 0.7561 0.6883; 0.6704 0.6694 0.9522; 0.8468 0.9085 0.9380"}}, "run_times": ["one phase's search with PET-MAD, and its r²SCAN+rVV10 relaxations in our DFT code, 4 runs (96 atoms): 112 to 202 s each on 8 vCPUs (AMD EPYC).", "one phase's search with PET-MAD, and its r²SCAN+rVV10 relaxations in our DFT code, 2 runs (96 atoms): 137 to 154 s each on 4 vCPUs (AMD EPYC).", "one route's r²SCAN+rVV10 relaxations and elastic bands in our DFT code, with starts and steps from PET-MAD (96 atoms): 596 s on 8 vCPUs (AMD EPYC).", "r²SCAN+rVV10 single points in our DFT code, with a search for lower electronic states and Bader charges (96 atoms): 730 s on 8 vCPUs (AMD EPYC).", "the phases, bands and saddle relaxed again in r²SCAN, in our DFT code, with steps from PET-MAD (96 atoms): 705 s on 8 vCPUs (AMD EPYC).", "r²SCAN single points in our DFT code, with a search for lower electronic states (96 atoms): 813 s on 8 vCPUs (Intel Xeon).", "the phases, bands and saddle relaxed again in PBEsol, in our DFT code, with steps from PET-MAD (96 atoms): 1,465 s on 8 vCPUs (Intel Xeon).", "PBEsol single points in our DFT code, with a search for lower electronic states (96 atoms): 151 s on 8 vCPUs (AMD EPYC 9755).", "the phases, bands and saddle relaxed again in LDA, in our DFT code, with steps from PET-MAD (96 atoms): 876 s on 8 vCPUs (AMD EPYC).", "LDA single points in our DFT code, with a search for lower electronic states (96 atoms): 153 s on 8 vCPUs (Intel Xeon).", "HSE06 single points in our DFT code, with a search for lower electronic states (96 atoms): 1,127 s on 16 vCPUs (AMD EPYC)."]}